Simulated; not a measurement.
{"material": "amorphous Ti₀.₆Si₀.₄O₂ on monolayer MoSe₂", "family": "amorphous insulators on monolayer channels", "design": {"channel": "MoSe2", "host": "Ti", "guest": "Si", "share": 0.4, "nitrogen": 0}, "what": "one periodic stack of amorphous Ti₀.₆Si₀.₄O₂ and monolayer MoSe₂, with two interfaces", "formula": "Mo12Ti26H8O90Se24Si17", "method": "A stack is periodic, with one perfect trigonal prismatic sheet of 12 formula units between the two faces of a film of the insulator. The film was melted and quenched alone by the learned potential PET-MAD, with every mass set to 25 u, and four hydrogens on each face, which extra anions balance (two H₂O in an oxide). Restraints kept it within 21 Å, the anions apart, and each hydrogen on an anion near its face. That potential, with D3's dispersion, laid the sheet on the film and set the stack's height. Then r²SCAN+rVV10 relaxed its atoms for up to about eight steps at Γ, and r²SCAN at one other k-point lined up the sheet and the film's middle by the potentials at their atoms. The insulator's edges are medians over 6 cells of the glass alone, which PET-MAD quenched and r²SCAN relaxed. They are from PBE0 with 1/ε∞ of exact exchange, in one snapshot of PET-MAD's zero-point and 300 K vibrations. The sheet is cut from the 2H crystal, as r²SCAN+rVV10 relaxes that. Its edges are the free sheet's in HSE06, each moved as spin–orbit coupling moves r²SCAN's. The code is our DFT code, but for the crystal, the spin–orbit shifts and the glass's ε∞, which are VASP's.", "check_against_measurements": {"summary": "This method failed its check, against 20 barriers for holes by photoemission on MoS₂ and WS₂ of one or more layers. A change of insulator was 1.31 eV off (root mean square), where 0.5 was allowed and predicting no change gives 1.28. The values were 1.0 eV off, and the worst, one each of TiO₂ and ZnO, 2.5 eV. Three changes of channel on silica were 0.95 eV off, against 0.57. Six conduction edges by internal photoemission were from 0.4 eV too low to 1.4 eV too high. These figures are from before hydrogen was tethered to the anions in the melt. The channel's gap, which the barrier for electrons subtracts, is unchecked, as are the density, the permittivity and the bonds.", "properties": {}}, "caveats": ["The barriers rest on the dipoles of the film's faces, which the potential and the assumed amount of hydrogen set, and the standard errors leave that out. The potential feels no long-range field, and nothing keeps a film unpolarised. So a stack's barriers are for the film's middle, between faces whose own can differ by 2 eV. An insulator that is grown on a sheet may meet it quite differently, and its screening of the sheet's gap isn't included.", "A stack has a gap if r²SCAN gives it over 0.3 eV at its one k-point. The others are averaged in, and the mean is unsound if they are the majority.", "By our own rule, a cell is partly crystallised if its cations' strongest Bragg peak is over half a perfect crystal's. Glassy ones have 0.15 to 0.4 of it, and some lie between.", "The hybrid's gaps of these glasses can miss those of real films by about 2 eV either way. Silica's is 9.9 eV against a measured 8.9 (Afanas'ev and Stesmans, 2000).", "The quick quench leaves defects in some films, such as molecules of water, or silicon with under four anions."], "this_stack": {"electron_barrier_ev": 0.144, "hole_barrier_ev": 4.176, "r2scan_gap_at_one_k_point_ev": 0.74}, "mean_of_all_stacks": {"electron_barrier_ev": 0.652, "hole_barrier_ev": 3.668, "percent_with_a_gap": 93.75}, "partly_crystallised": false, "strongest_bragg_peak_of_the_cations": 0.182, "closest_pair_across_without_hydrogen": {"atoms": "Se–O", "angstrom": 2.91}, "hydrogens_on_no_anion": 0, "oxygens_with_two_or_more_hydrogens": 1, "silicons_with_under_four_anions": 0, "quench_ps": 14.1, "structure_from_learned_potential": {"lattice_angstrom": [[11.46, 0.0, 0.0], [-5.73, 9.924, 0.0], [0.0, 0.0, 25.961]], "sites_fractional": [["Mo", 0.1722, 0.6815, 0.0575], ["Se", 0.8402, 0.3491, 0.9955], ["Se", 0.8403, 0.3498, 0.1228], ["Mo", 0.3409, 0.0174, 0.0581], ["Se", 0.0046, 0.6832, 0.9945], ["Se", 0.0072, 0.6834, 0.1216], ["Mo", 0.1747, 0.1841, 0.06], ["Se", 0.8407, 0.8528, 0.9975], ["Se", 0.8417, 0.8501, 0.1239], ["Mo", 0.3414, 0.5174, 0.0589], ["Se", 0.0079, 0.1825, 0.9964], ["Se", 0.009, 0.1856, 0.1243], ["Mo", 0.508, 0.8494, 0.0583], ["Se", 0.1739, 0.5149, 0.9946], ["Se", 0.1742, 0.5178, 0.122], ["Mo", 0.5076, 0.3496, 0.0599], ["Se", 0.1738, 0.0183, 0.995], ["Se", 0.1752, 0.0167, 0.1228], ["Mo", 0.674, 0.6832, 0.0599], ["Se", 0.3415, 0.35, 0.996], ["Se", 0.3414, 0.3518, 0.1234], ["Mo", 0.8416, 0.0184, 0.0609], ["Se", 0.5096, 0.6831, 0.9949], ["Se", 0.5068, 0.684, 0.123], ["Mo", 0.6735, 0.1828, 0.0592], ["Se", 0.3412, 0.8498, 0.9942], ["Se", 0.3376, 0.8475, 0.1201], ["Mo", 0.8391, 0.5157, 0.059], ["Se", 0.5085, 0.1846, 0.9951], ["Se", 0.5062, 0.1813, 0.1228], ["Mo", 0.0077, 0.8511, 0.0591], ["Se", 0.6723, 0.516, 0.9962], ["Se", 0.6742, 0.5163, 0.1236], ["Mo", 0.0076, 0.3497, 0.0592], ["Se", 0.6761, 0.0174, 0.9956], ["Se", 0.6717, 0.0159, 0.1233], ["O", 0.6811, 0.9663, 0.4513], ["Si", 0.5909, 0.6652, 0.7832], ["Ti", 0.7753, 0.1638, 0.458], ["O", 0.9583, 0.6967, 0.6147], ["Ti", 0.6383, 0.1955, 0.3488], ["Ti", 0.4615, 0.8418, 0.5848], ["Si", 0.2736, 0.8712, 0.4288], ["Ti", 0.7749, 0.7829, 0.8573], ["Si", 0.0677, 0.7213, 0.2649], ["Ti", 0.2963, 0.3919, 0.8017], ["O", 0.9337, 0.5461, 0.4584], ["O", 0.2371, 0.0594, 0.5494], ["O", 0.1161, 0.0279, 0.4459], ["O", 0.1557, 0.8769, 0.2449], ["O", 0.8463, 0.9713, 0.8646], ["O", 0.5414, 0.0339, 0.3188], ["O", 0.9711, 0.3469, 0.4901], ["O", 0.1951, 0.9773, 0.6681], ["Ti", 0.4103, 0.5214, 0.5129], ["O", 0.7385, 0.7169, 0.6164], ["O", 0.609, 0.4431, 0.4369], ["O", 0.462, 0.5105, 0.7829], ["O", 0.5541, 0.7396, 0.7372], ["O", 0.3789, 0.8168, 0.4173], ["Si", 0.1554, 0.5651, 0.7804], ["O", 0.9107, 0.6859, 0.2646], ["O", 0.4848, 0.1767, 0.5153], ["O", 0.3231, 0.2912, 0.2814], ["O", 0.4899, 0.5777, 0.2666], ["O", 0.5084, 0.8195, 0.5148], ["O", 0.0923, 0.6214, 0.2272], ["O", 0.2271, 0.4482, 0.5081], ["O", 0.6902, 0.0689, 0.8289], ["O", 0.4218, 0.782, 0.6631], ["Si", 0.4927, 0.3476, 0.3961], ["Si", 0.5116, 0.912, 0.2808], ["Ti", 0.0192, 0.6029, 0.3787], ["O", 0.4838, 0.9281, 0.7493], ["O", 0.229, 0.0149, 0.7805], ["O", 0.2061, 0.4831, 0.8186], ["O", 0.0709, 0.1806, 0.5132], ["O", 0.0384, 0.4476, 0.7446], ["Ti", 0.5952, 0.0935, 0.7788], ["O", 0.0897, 0.0844, 0.2496], ["Si", 0.228, 0.0886, 0.4009], ["Ti", 0.3464, 0.3296, 0.6825], ["O", 0.0816, 0.2616, 0.3122], ["O", 0.6628, 0.4684, 0.2744], ["O", 0.7197, 0.2116, 0.7354], ["O", 0.9012, 0.1873, 0.4093], ["Ti", 0.5878, 0.3568, 0.5145], ["O", 0.4845, 0.5834, 0.5756], ["O", 0.3148, 0.2516, 0.8279], ["Si", 0.3577, 0.1675, 0.7877], ["O", 0.8508, 0.5555, 0.3525], ["Ti", 0.4904, 0.4342, 0.2918], ["O", 0.1165, 0.7545, 0.4227], ["O", 0.5952, 0.7389, 0.8368], ["Ti", 0.262, 0.6143, 0.6454], ["O", 0.8245, 0.4774, 0.7622], ["Ti", 0.7114, 0.9411, 0.5291], ["O", 0.6215, 0.421, 0.579], ["O", 0.4086, 0.9674, 0.578], ["O", 0.0783, 0.6391, 0.8049], ["Si", 0.3607, 0.0331, 0.5329], ["O", 0.8482, 0.4407, 0.6554], ["O", 0.3061, 0.9251, 0.487], ["O", 0.8076, 0.7268, 0.4265], ["Si", 0.9594, 0.5576, 0.6185], ["O", 0.6496, 0.17, 0.4155], ["O", 0.3896, 0.243, 0.7319], ["O", 0.423, 0.7618, 0.3056], ["O", 0.4833, 0.4683, 0.3638], ["O", 0.3489, 0.2376, 0.4184], ["Si", 0.8422, 0.1, 0.8437], ["O", 0.6405, 0.9155, 0.5947], ["Si", 0.0844, 0.3038, 0.6398], ["O", 0.3637, 0.7556, 0.8452], ["Ti", 0.8887, 0.7793, 0.5769], ["O", 0.5018, 0.4862, 0.6735], ["Ti", 0.9652, 0.2899, 0.352], ["O", 0.0002, 0.0112, 0.7307], ["Ti", 0.1876, 0.0791, 0.618], ["O", 0.5878, 0.7597, 0.379], ["O", 0.0998, 0.5948, 0.6472], ["O", 0.0275, 0.8292, 0.5155], ["O", 0.8094, 0.2678, 0.3235], ["O", 0.1648, 0.1002, 0.3472], ["O", 0.5215, 0.6371, 0.4583], ["O", 0.7462, 0.7013, 0.9125], ["O", 0.1087, 0.7001, 0.3224], ["O", 0.9327, 0.1638, 0.7908], ["O", 0.7946, 0.6319, 0.5242], ["O", 0.9989, 0.7562, 0.7311], ["O", 0.9081, 0.22, 0.8868], ["O", 0.4858, 0.153, 0.8054], ["O", 0.5381, 0.2831, 0.3498], ["Si", 0.082, 0.3239, 0.5227], ["O", 0.2019, 0.306, 0.7429], ["O", 0.9541, 0.5063, 0.5598], ["Si", 0.4416, 0.7825, 0.7264], ["O", 0.1225, 0.1875, 0.6531], ["Ti", 0.8652, 0.3783, 0.7188], ["Ti", 0.1068, 0.9362, 0.7293], ["Ti", 0.6417, 0.6342, 0.404], ["O", 0.2971, 0.9954, 0.3918], ["O", 0.2318, 0.4372, 0.6536], ["O", 0.0124, 0.9686, 0.591], ["Si", 0.7868, 0.5963, 0.3039], ["O", 0.8518, 0.9073, 0.5188], ["Ti", 0.5226, 0.8083, 0.4408], ["Si", 0.9006, 0.4376, 0.5047], ["Ti", 0.0486, 0.0107, 0.5121], ["Si", 0.1646, 0.1854, 0.2971], ["O", 0.2843, 0.6586, 0.7391], ["O", 0.3516, 0.2428, 0.6269], ["Ti", 0.5711, 0.7356, 0.3054], ["Ti", 0.9119, 0.6971, 0.4738], ["O", 0.7807, 0.1177, 0.526], ["O", 0.4422, 0.9388, 0.2309], ["O", 0.4384, 0.3873, 0.5088], ["O", 0.7431, 0.3293, 0.4991], ["Ti", 0.9232, 0.6493, 0.7849], ["O", 0.9602, 0.256, 0.6807], ["Ti", 0.0198, 0.1766, 0.7327], ["O", 0.0438, 0.3235, 0.5833], ["O", 0.0487, 0.4631, 0.3746], ["O", 0.6464, 0.896, 0.2702], ["O", 0.9463, 0.7701, 0.8416], ["O", 0.7124, 0.6756, 0.3285], ["O", 0.7385, 0.6752, 0.7862], ["O", 0.3048, 0.6683, 0.5817], ["Ti", 0.5949, 0.5483, 0.6133], ["H", 0.2516, 0.9106, 0.241], ["H", 0.1075, 0.0102, 0.2461], ["H", 0.1377, 0.5804, 0.2439], ["H", 0.4263, 0.8821, 0.2012], ["H", 0.9507, 0.3103, 0.8736], ["H", 0.4501, 0.7579, 0.8481], ["H", 0.3864, 0.8482, 0.843], ["H", 0.0088, 0.7825, 0.8687]]}, "structure_after_r2scan": {"lattice_angstrom": [[11.46, 0.0, 0.0], [-5.73, 9.924, 0.0], [0.0, 0.0, 25.961]], "sites_fractional": [["Mo", 0.1803, 0.7112, 0.0567], ["Se", 0.8486, 0.3794, 0.9933], ["Se", 0.8488, 0.3798, 0.121], ["Mo", 0.3488, 0.0471, 0.057], ["Se", 0.0144, 0.7132, 0.9926], ["Se", 0.0144, 0.7132, 0.1205], ["Mo", 0.1826, 0.2131, 0.058], ["Se", 0.8487, 0.8821, 0.994], ["Se", 0.8493, 0.8796, 0.1219], ["Mo", 0.3494, 0.5468, 0.0569], ["Se", 0.0166, 0.2119, 0.9941], ["Se", 0.0163, 0.2139, 0.1222], ["Mo", 0.5163, 0.8794, 0.0569], ["Se", 0.1818, 0.5452, 0.9927], ["Se", 0.1829, 0.5461, 0.1207], ["Mo", 0.5159, 0.3799, 0.0577], ["Se", 0.182, 0.0472, 0.9931], ["Se", 0.1823, 0.0457, 0.1214], ["Mo", 0.6826, 0.7133, 0.0573], ["Se", 0.349, 0.3792, 0.9935], ["Se", 0.3496, 0.3809, 0.1217], ["Mo", 0.8492, 0.0472, 0.0583], ["Se", 0.5167, 0.7133, 0.9927], ["Se", 0.5157, 0.7131, 0.1212], ["Mo", 0.6816, 0.2125, 0.0573], ["Se", 0.3486, 0.8794, 0.993], ["Se", 0.3473, 0.8779, 0.1196], ["Mo", 0.848, 0.5465, 0.0569], ["Se", 0.5158, 0.2137, 0.9932], ["Se", 0.5152, 0.2126, 0.1215], ["Mo", 0.0153, 0.8802, 0.057], ["Se", 0.6811, 0.5461, 0.9932], ["Se", 0.6827, 0.5468, 0.1216], ["Mo", 0.0159, 0.3791, 0.0572], ["Se", 0.6832, 0.0463, 0.9934], ["Se", 0.6812, 0.0462, 0.1217], ["O", 0.6921, 0.9421, 0.4477], ["Si", 0.5976, 0.6652, 0.7866], ["Ti", 0.7967, 0.1322, 0.4519], ["O", 0.9493, 0.6826, 0.6126], ["Ti", 0.655, 0.1867, 0.3526], ["Ti", 0.4574, 0.8292, 0.5852], ["Si", 0.2736, 0.86, 0.4291], ["Ti", 0.8074, 0.8036, 0.851], ["Si", 0.0593, 0.7096, 0.2649], ["Ti", 0.2986, 0.3943, 0.8034], ["O", 0.9195, 0.5316, 0.4595], ["O", 0.2252, 0.0364, 0.5524], ["O", 0.1172, 0.0136, 0.4481], ["O", 0.1487, 0.8676, 0.2484], ["O", 0.8627, 0.987, 0.8631], ["O", 0.5524, 0.0217, 0.3261], ["O", 0.9568, 0.329, 0.4891], ["O", 0.1783, 0.9721, 0.6783], ["Ti", 0.399, 0.5106, 0.5143], ["O", 0.7321, 0.71, 0.6215], ["O", 0.6035, 0.434, 0.4406], ["O", 0.4679, 0.5111, 0.7877], ["O", 0.5526, 0.7371, 0.742], ["O", 0.3846, 0.8133, 0.4169], ["Si", 0.1499, 0.5591, 0.778], ["O", 0.903, 0.676, 0.2668], ["O", 0.4754, 0.1679, 0.5191], ["O", 0.3284, 0.2716, 0.2823], ["O", 0.4803, 0.5638, 0.2668], ["O", 0.5076, 0.8147, 0.5142], ["O", 0.075, 0.6105, 0.2242], ["O", 0.2138, 0.4318, 0.5107], ["O", 0.6878, 0.0632, 0.8267], ["O", 0.4244, 0.7657, 0.6621], ["Si", 0.4951, 0.3319, 0.3989], ["Si", 0.5099, 0.9054, 0.283], ["Ti", 0.0173, 0.5908, 0.3795], ["O", 0.482, 0.9286, 0.7413], ["O", 0.2319, 0.014, 0.7839], ["O", 0.2075, 0.4861, 0.8174], ["O", 0.0556, 0.1613, 0.5099], ["O", 0.0366, 0.4388, 0.7423], ["Ti", 0.5899, 0.085, 0.7771], ["O", 0.0858, 0.0742, 0.2514], ["Si", 0.2263, 0.0762, 0.4019], ["Ti", 0.334, 0.3164, 0.6829], ["O", 0.0983, 0.2667, 0.31], ["O", 0.6587, 0.4508, 0.2764], ["O", 0.7168, 0.2024, 0.7342], ["O", 0.9302, 0.1707, 0.4047], ["Ti", 0.5801, 0.3494, 0.5226], ["O", 0.4827, 0.5872, 0.5748], ["O", 0.315, 0.2514, 0.8279], ["Si", 0.3594, 0.1672, 0.7885], ["O", 0.845, 0.5427, 0.3547], ["Ti", 0.4886, 0.4237, 0.2909], ["O", 0.1218, 0.7352, 0.4234], ["O", 0.6177, 0.7421, 0.8405], ["Ti", 0.2589, 0.604, 0.6454], ["O", 0.8224, 0.4719, 0.7559], ["Ti", 0.7063, 0.9272, 0.5306], ["O", 0.6028, 0.4093, 0.5878], ["O", 0.4035, 0.9541, 0.5794], ["O", 0.0732, 0.635, 0.801], ["Si", 0.3548, 0.0207, 0.5347], ["O", 0.8513, 0.4261, 0.6508], ["O", 0.3055, 0.9172, 0.4871], ["O", 0.7934, 0.7131, 0.4277], ["Si", 0.9628, 0.5504, 0.617], ["O", 0.6826, 0.1728, 0.4204], ["O", 0.3875, 0.2402, 0.7321], ["O", 0.4185, 0.7533, 0.3064], ["O", 0.4811, 0.4464, 0.3639], ["O", 0.3504, 0.2219, 0.4204], ["Si", 0.8409, 0.1074, 0.8452], ["O", 0.6382, 0.9045, 0.5954], ["Si", 0.0723, 0.2868, 0.6391], ["O", 0.4038, 0.7817, 0.8351], ["Ti", 0.877, 0.7692, 0.5798], ["O", 0.4809, 0.4814, 0.6741], ["Ti", 0.9784, 0.2846, 0.3506], ["O", 0.994, 0.0131, 0.738], ["Ti", 0.1771, 0.0614, 0.6236], ["O", 0.576, 0.7401, 0.378], ["O", 0.102, 0.5973, 0.6484], ["O", 0.0093, 0.8087, 0.5149], ["O", 0.8196, 0.2586, 0.3226], ["O", 0.1616, 0.0938, 0.3498], ["O", 0.5074, 0.6209, 0.4578], ["O", 0.8207, 0.7259, 0.9018], ["O", 0.1005, 0.6818, 0.3217], ["O", 0.9368, 0.1814, 0.7939], ["O", 0.7692, 0.6153, 0.5284], ["O", 0.9885, 0.7423, 0.7233], ["O", 0.8907, 0.2208, 0.8902], ["O", 0.4904, 0.1562, 0.8042], ["O", 0.5518, 0.2676, 0.3571], ["Si", 0.0682, 0.3047, 0.5222], ["O", 0.2043, 0.3098, 0.7433], ["O", 0.9729, 0.5061, 0.5581], ["Si", 0.4401, 0.777, 0.7263], ["O", 0.1146, 0.1752, 0.6559], ["Ti", 0.8621, 0.3665, 0.7158], ["Ti", 0.0877, 0.9246, 0.7414], ["Ti", 0.6291, 0.6153, 0.4035], ["O", 0.2909, 0.98, 0.391], ["O", 0.2186, 0.4233, 0.6498], ["O", 0.0052, 0.9559, 0.5928], ["Si", 0.7813, 0.5814, 0.3056], ["O", 0.8445, 0.8909, 0.5221], ["Ti", 0.5212, 0.7942, 0.4406], ["Si", 0.8946, 0.4269, 0.5066], ["Ti", 0.0479, 0.9953, 0.5137], ["Si", 0.1681, 0.1755, 0.2975], ["O", 0.2811, 0.6539, 0.7373], ["O", 0.3395, 0.226, 0.6275], ["Ti", 0.5632, 0.723, 0.3041], ["Ti", 0.8839, 0.6731, 0.4772], ["O", 0.7756, 0.1027, 0.5223], ["O", 0.4374, 0.9422, 0.2375], ["O", 0.4284, 0.3789, 0.5117], ["O", 0.7358, 0.3387, 0.5134], ["Ti", 0.9155, 0.6438, 0.7779], ["O", 0.9523, 0.2449, 0.6813], ["Ti", 0.0193, 0.1817, 0.7368], ["O", 0.0249, 0.295, 0.5825], ["O", 0.0493, 0.4516, 0.3782], ["O", 0.6402, 0.8839, 0.2697], ["O", 0.9855, 0.8249, 0.8172], ["O", 0.7014, 0.6569, 0.3291], ["O", 0.7456, 0.6731, 0.7834], ["O", 0.2993, 0.659, 0.5812], ["Ti", 0.5831, 0.5447, 0.6162], ["H", 0.245, 0.9037, 0.2448], ["H", 0.1007, 0.9987, 0.2455], ["H", 0.1296, 0.5727, 0.2345], ["H", 0.4244, 0.9043, 0.2031], ["H", 0.8689, 0.2914, 0.8879], ["H", 0.4818, 0.777, 0.8482], ["H", 0.3705, 0.8134, 0.8626], ["H", 0.0516, 0.8459, 0.844]]}, "definitions": "The barrier for holes is the channel's valence edge less the insulator's, and that for electrons is the insulator's conduction edge less the channel's. By our own rule, the glass's valence edge passes over one filled level for every 20 anions, which in oxides usually puts it 0.2 to 0.7 eV under the highest, and with nitrogen can put it further. Its conduction edge passes over up to as many empty levels that are spread over fewer than ten atoms.", "run_times": ["r²SCAN and HSE06 on the channel in our DFT code, 2 runs (3 to 12 atoms): 10 to 58 s each on 16 vCPUs (AMD EPYC).", "melt, quench and vibrations of the glass with PET-MAD, 6 runs (105 atoms): 3,016 to 3,149 s each on 4 vCPUs (AMD EPYC).", "r²SCAN relaxation of the glass in our DFT code, 6 runs (105 atoms): 225 to 812 s each on 16 vCPUs (AMD EPYC, Intel Xeon).", "levels of the glass in our DFT code, once with HSE06 and twice with dielectric-dependent PBE0, 6 runs (105 atoms): 251 to 456 s each on 16 vCPUs (AMD EPYC, Intel Xeon).", "melt and quench of the film with PET-MAD, 16 runs (141 atoms): 1,020 to 3,281 s each on 4 vCPUs (AMD EPYC, Intel Xeon).", "relaxation of the sheet on the film with PET-MAD and D3, 16 runs (177 atoms): 425 to 999 s each on 4 vCPUs (AMD EPYC).", "r²SCAN+rVV10 relaxation of the stack in our DFT code, 16 runs (177 atoms): 89 to 363 s each on 16 vCPUs (AMD EPYC, Intel Xeon)."]}